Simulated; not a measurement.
{"formula": "Rb2Tl2PoO6", "space_group": "C2/m", "property": "spin–orbit splittings at the band edges", "method": {"name": "r²SCAN with spin–orbit coupling", "program": "dft", "known_error": "In our tests on 11 semiconductors with no atom heavier than tellurium, r²SCAN's split-off energies were typically 5% under the measured ones (in Carrier and Wei, arXiv:cond-mat/0403409), while its gaps are usually too narrow, and its spin splittings have had only one test against measurement (Sakano et al., arXiv:1205.3005)."}, "notes": ["The bands, and so the gap, were made self-consistent with spin–orbit coupling, with no atom moved.", "The crystal has an inversion, which with time reversal keeps every level twofold, so no band's spins are split.", "Coordinates of k are in the reciprocal axes of the conventional cell.", "The remaining notes are on the crystal's structure and ground state.", "Nearly all the compounds of Po from which the hull is built are copies of like elements' compounds, so a missing competing phase is likelier than usual."], "caution": "The crystal's structure or ground state is in some doubt; see the notes after the results.", "structure": {"cell": {"a": 6.021, "b": 10.343, "c": 6.915, "beta": 107.89}, "sites": [["Rb", "4g", 0, 0.1708, 0], ["Tl", "4h", 0, 0.3349, 0.5], ["Po", "2c", 0, 0, 0.5], ["O", "4i", 0.2655, 0, 0.3277], ["O", "8j", 0.2196, 0.1663, 0.6739]], "relaxed_in": "r²SCAN", "starting_structure": "a guess, made by putting other elements into another crystal's structure, with its cell estimated from like compounds, by learned potentials and a fit to DFT's volumes"}, "values": {"r²SCAN_gap_without_the_coupling_eV": 1.91, "r²SCAN_gap_with_the_coupling_eV": 1.9, "valence_top_at": "near k = (0.62, 0, −0.19)", "conduction_bottom_at": "near k = (0, 0.04, 0)", "valence_spin_splitting_meV": 0, "valence_spin_splitting_coefficient_α_eV_Å": 0, "conduction_spin_splitting_meV": 0, "conduction_spin_splitting_coefficient_α_eV_Å": 0}, "ground_state": {"method": "r²SCAN", "program": "dft", "energy_above_hull_meV_per_atom": 36, "magnetic_order": "none"}, "notes_on_the_results": {"notes": ["Without the coupling, neither edge is a threefold level that lies clear of the other bands, so no split-off energy is given.", "The remaining notes are on the crystal's structure and ground state.", "Spin–orbit coupling narrows the gap in r²SCAN little, if at all. In our tests on such compounds of Pb, Bi or Po, that gap was typically 20 to 30% narrower than HSE06's, which may itself be too wide."]}, "run_times": {"this_property": ["r²SCAN+SOC single point with band energies (11 atoms, 48 k-points, with a search for the band edges over many further k-points): 4.6 min on 16 vCPUs (Intel Xeon)."]}}